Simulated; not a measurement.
{"formula": "Ca3IrGe3", "space_group": "Cmcm", "property": "electric field gradients and quadrupole couplings", "method": {"name": "r²SCAN", "program": "dft", "known_error": "These runs use's own PAW data, which differ from the ground state's."}, "notes": ["The gradients are for atoms at rest. Vzz is the tensor's principal value of largest size. A coupling is the size of eQVzz/h, for the isotope's tabulated quadrupole moment Q (Stone, IAEA, INDC(NDS)-0833, 2021). A site's number counts its element's sites in the structure's order.", "Spin–orbit coupling is left out, which can move the gradients at and beside Ir. In our tests it moved some heavy elements' by next to nothing, and Bi's in Bi₂Se₃ by over half."], "caution": "Some of these results are doubtful; see the notes after them.", "values": {"sites": {"Ca1": {"Vzz_1e21_V_per_m2": -0.95, "asymmetry": 0.27, "isotope": "43Ca", "quadrupole_coupling_size_MHz": 0.939, "highest_NQR_line_MHz": 0.2}, "Ca2": {"Vzz_1e21_V_per_m2": -1.34, "asymmetry": 0.05, "isotope": "43Ca", "quadrupole_coupling_size_MHz": 1.32, "highest_NQR_line_MHz": 0.283}, "Ir": {"Vzz_1e21_V_per_m2": 17.6, "asymmetry": 0.73, "Vzz_axis": "at 86° to its shortest bond (to Ge)", "isotope": "191Ir", "quadrupole_coupling_size_MHz": 348, "highest_NQR_line_MHz": 189}, "Ge1": {"Vzz_1e21_V_per_m2": -13.3, "asymmetry": 0.53, "isotope": "73Ge", "quadrupole_coupling_size_MHz": 63.0, "highest_NQR_line_MHz": 10.3}, "Ge2": {"Vzz_1e21_V_per_m2": 10.9, "asymmetry": 0.68, "isotope": "73Ge", "quadrupole_coupling_size_MHz": 51.5, "highest_NQR_line_MHz": 8.25}}}, "structure": {"cell": {"a": 4.215, "b": 10.706, "c": 13.514}, "sites": [["Ca", "4c", 0, 0.0044, 0.25], ["Ca", "8f", 0, 0.2796, 0.6012], ["Ir", "4a", 0, 0, 0], ["Ge", "4c", 0, 0.2939, 0.25], ["Ge", "8f", 0, 0.4341, 0.0905]], "relaxed_in": "r²SCAN", "starting_structure": "a calculated one from the Alexandria database"}, "ground_state": {"method": "r²SCAN", "program": "dft", "energy_above_hull_meV_per_atom": 39, "magnetic_order": "none"}, "notes_on_the_results": {"notes": ["By Löwdin's projections in the DFT code, Ir's d orbitals hold 8.12 electrons, and dxy + dx²−y² − (dxz + dyz)/2 − dz² is −0.29, with z along the axis of Vzz. These counts move charge from anions to cations, so they compare only between sites with like neighbours, and to about 0.03 electron. A positive imbalance makes Vzz more positive, but uneven p orbitals, which aren't counted, often outweigh it.", "The gradient at Ir is less sure than the known error says.", "At Ca1, Ca2, Ge1 and Ge2, a coarser mesh of k-points may change the gradient by up to a quarter, or by 0.04 × 10²¹ V/m² where it is small."]}, "run_times": {"this_property": ["r²SCAN single point with electric field gradients (14 atoms, 648 k-points): 4.6 min on 4 vCPUs (Intel Xeon).", "r²SCAN single point with electric field gradients on a coarser k-mesh as a check (14 atoms, 324 k-points): 1.8 min on 4 vCPUs (Intel Xeon).", "r²SCAN single point (14 atoms, 324 k-points): 22 s on 16 vCPUs (Intel Xeon).", "Together these used 31 vCPU-minutes."]}}